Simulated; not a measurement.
{"property": "core-level binding energies and their shifts (XPS)", "surface": "bare Si₀.₅Ge₀.₅(100), with buckled dimers (p(2×2))", "species": "BCl3 (boron trichloride), after a reaction on the surface. It is split into BCl2 (bonded to the surface's Ge) and Cl (bonded to the surface's Si). Within the adsorbate 1 B–Cl bond opened.", "structure_from": "r²SCAN+rVV10 in our DFT code relaxed it, after a search with a learned potential. That search was for the whole adsorbate and met this product on the way, so other products may lie lower, and the barrier to it wasn't calculated. In that functional it lies at -1.96 eV from the clean slab and the free adsorbate.", "series": ["Core levels of the products of the adsorption of chlorinating gases on bare Si₀.₅Ge₀.₅(100), with buckled dimers (p(2×2)), changing the gas", "Core levels of the products of the adsorption of BCl3 on the bare (100) faces of group IV, changing the crystal", "Core levels of the products of the adsorption of BCl3 on Si₀.₅Ge₀.₅(100), changing how the surface is ended"], "slab": "The slab was cut from the bulk crystal, with 7 atomic layers and an H-capped back. The lowest 2 layers and their H are held. Here its cell has 28 Si, 28 Ge, 16 H, B and 3 Cl in all, on 1.22 nm², which makes 0.82 of the added species per nm². The alloy is one random arrangement, with each layer half Ge and every dimer Si–Ge, whereas Ge gathers at a real face.", "definition": "A binding energy is the energy that takes one electron out of that atom's core shell, with the other electrons relaxed and the nuclei held, as in the main line of an X-ray photoelectron spectrum (XPS). It counts from the clean face's vacuum level, with the substrate's own lines held where they are on the clean face, as spectra are aligned in practice. A measured spectrum counts from the sample's Fermi level, and so lies several eV lower, so it's the distances between the lines here, the substrate's included, that compare with one. A shift is this line less the other, so that a positive one is a higher binding energy. Its initial-state part is the change in the depth of the shell's Kohn–Sham level without a hole, and its final-state part is the rest, which is negative where the hole is better screened. Satellites, multiplets and vibrations are left out.", "method": "Plane-wave PAW DFT in VASP 6.6.1, in r²SCAN, HSE06 and PBEsol, all on that one structure, with a cutoff of 450 eV, real-space projectors, Gaussian smearing of 0.05 eV, a shifted 2×2 mesh, and the Coulomb kernel cut off across the vacuum. The PAW files are Si_GW, Ge_d, H, B and Cl_GW. Each energy is the difference of two self-consistent total energies, with and without the hole (ΔSCF). The hole is spherical and has no spin, and the rest of the core is frozen. The runs have no spin. The electron leaves the slab. Our own classical correction turns the thin slab, with a hole in every cell, into a thick solid with one hole. It treats the hole as a charge in a layered dielectric (after Komsa and Pasquarello, Phys. Rev. Lett. 110, 095505, 2013), whose permittivity is the slab's own answer to a field in r²SCAN. With a hole the bands' fillings are held, with few or no empty bands, so VASP's warnings of too few bands and of their order are expected. The energy is minimised until a step gains under 3 meV, or for at most 16 steps (twice, if those still gain over 30), in PBEsol from the ground state's orbitals, and then in each other functional from the last one's. That aims at the state which grows out of the ground state, though where the hole pulls an empty level down, electrons can drift into it. Ge's 3d shell is in the valence, so a hole in its 3p shell stands in for one in 3d. HSE06 took one point of that mesh, plus r²SCAN's change from there to the whole mesh. Charges are Bader's, from critic2, and count the hole's own. They're only a rough guide to a shift, since a hole makes its atom's basin swell, and the border between two atoms of one element moves easily. So a species' gain of Bader electrons overstates what the hole draws from the slab, most of all where its atom is bonded to the surface. A bond here is a distance within about 0.4 Å of the sum of two covalent radii.", "scale": "The calculation gives only differences, so each functional is made to match one measured line of each element, which no shift depends on: B 1s at 199.98 eV in BCl3 gas (as given by Beach, 1985); Cl 2p3/2 at 207.39 eV in HCl gas (as given by Beach, 1985); Ge 3d5/2 at 36.85 eV in GeH4 gas (our estimate from the unresolved doublet's 36.9 eV in Perry and Jolly, 1973, on a later calibration); Si 2p3/2 at 107.1 eV in SiH4 gas (our estimate from the 107.3 eV that Ozaki et al., 2016 give for Si 2p, which we take for the doublet's centre).", "known_errors": "Our lab check was on bare and ended faces of Si, Ge, diamond and SiC, small organic molecules on Si and Ge, and bare III–V faces. r²SCAN missed 31 measured shifts between two lines of one element in one sample by 0.12 eV on average, or 25% of their mean size (HSE06 by 0.12 eV and PBEsol by 0.14 eV), and by 0.6 at most, and had the right sign in 24 of the 25 of 0.2 eV or more. It missed 6 distances between lines of unlike elements by 0.17 eV on average, or 0.06% (HSE06 by 0.16 eV and PBEsol by 0.24 eV), and by 0.3 at most. In a change of those from one species or surface to another it missed by 0.23 eV, or 25% of the changes' mean size. That met our own marks. It had no case like this one, with such a species on this sort of substrate, so these values' errors may be larger. On the molecules by which we chose the PAW files, r²SCAN's shifts differed on average from those of all-electron PySCF, whose whole core relaxes, by 0.10 eV for B (3%; 5 molecules; 0.12 eV in the final-state part alone), 0.09 eV for Cl (3%; 7 molecules; 0.03 eV in the final-state part alone), 0.04 eV for Ge (1%; 5 molecules; 0.10 eV in the final-state part alone) and 0.18 eV for Si (7%; 6 molecules; 0.11 eV in the final-state part alone). In tests on a few insulators and semiconductors, a line moved by 0.03 eV on average and 0.16 at most with the holes twice as far apart, at the same coverage (21 holes, in PBEsol); by 0.03 eV on average and 0.10 at most with a thicker slab (9 holes, in PBEsol); by 0.01 eV on average and 0.08 at most with a finer k-mesh (15 holes, in PBEsol); by 0.03 eV on average and 0.13 at most with a cutoff of 600 eV and exact projectors (9 holes, in r²SCAN). Between our thin slabs of one compound, the distance of the substrate's own lines from each other varies by up to about 0.4 eV (0.7 in SrTiO₃). No shift of a surface species from a free molecule was checked against measurements, and such a one also has the error of the face's vacuum level. The lines are for this coverage, and include the field of the species in the other cells. In three PBEsol tests outside metals, a quarter of the coverage moved a line by 0.14 to 0.37 eV, or 14 to 27% of the species' change to the vacuum level. A line also depends on its structure: bonds 0.02 Å shorter moved one molecule's Hf 4f by 0.22 eV.", "substrate": {"about": "Its own lines are of a hole on one atom near the clean slab's middle, which is only 4 Å under its outermost atoms, moved by their initial-state shifts to the mean of that element's atoms there.", "binding_energy_eV": {"Si 2p3/2": {"r²SCAN": 104.21, "HSE06": 104.23, "PBEsol": 104.29}, "Ge 3d5/2": {"r²SCAN": 33.92, "HSE06": 33.94, "PBEsol": 33.93}}, "standard_deviation_of_those_atoms'_levels_in_r²SCAN_eV": {"Si": 0.13, "Ge": 0.08}, "electronic_permittivity_in_the_slab's_middle_in_r²SCAN": 14.1, "change_of_the_vacuum_level_from_the_clean_face's_in_r²SCAN_eV": 0.12}, "lines": [{"line": "B 1s", "atom": "B1", "which_is": "B in BCl2, bonded to 2 Cl, and to Ge of the surface", "atoms_like_it_with_itself": 1, "bond_lengths_ang": {"Cl": [1.74, 1.75], "surface Ge": [2.05]}, "height_over_the_clean_face's_outermost_heavy_atom_ang": 1.5, "doubt": "Its energy was slow to settle, probably as electrons drifted into a level that the hole pulls down. So every functional's value may include some or all of that transfer, and a measured line may be split, or lie higher. ", "binding_energy_eV": {"r²SCAN": 196.17, "HSE06": 196.26, "PBEsol": 196.28}, "shifts": [{"from": "free BCl3's B bonded to 3 Cl", "eV": {"r²SCAN": -3.81, "HSE06": -3.72, "PBEsol": -3.7}, "initial-state_part_in_r²SCAN_eV": -0.86, "final-state_part_in_r²SCAN_eV": -2.95}], "in_r²SCAN": {"bader_charge_without_and_with_the_hole_e": [1.29, 0.09], "species'_gain_of_bader_electrons_with_the_hole": 0.92, "correction_for_the_hole's_images_already_included_eV": 2.45}}, {"line": "Cl 2p3/2", "atom": "Cl2", "which_is": "Cl, bonded to Si of the surface", "atoms_like_it_with_itself": 1, "bond_lengths_ang": {"surface Si": [2.08]}, "height_over_the_clean_face's_outermost_heavy_atom_ang": 1.5, "binding_energy_eV": {"r²SCAN": 203.89, "HSE06": 203.81, "PBEsol": 203.82}, "shifts": [{"from": "free BCl3's Cl bonded to B", "eV": {"r²SCAN": -2.99, "HSE06": -3.08, "PBEsol": -3.05}, "initial-state_part_in_r²SCAN_eV": -0.61, "final-state_part_in_r²SCAN_eV": -2.38}], "in_r²SCAN": {"bader_charge_without_and_with_the_hole_e": [-0.77, -0.03], "species'_gain_of_bader_electrons_with_the_hole": 0.21, "correction_for_the_hole's_images_already_included_eV": 2.53}}, {"line": "Cl 2p3/2", "atom": "Cl3", "which_is": "Cl in BCl2, bonded to B", "atoms_like_it_with_itself": 2, "bond_lengths_ang": {"B": [1.74]}, "height_over_the_clean_face's_outermost_heavy_atom_ang": 2.4, "binding_energy_eV": {"r²SCAN": 205.01, "HSE06": 205.02, "PBEsol": 204.91}, "shifts": [{"from": "free BCl3's Cl bonded to B", "eV": {"r²SCAN": -1.86, "HSE06": -1.88, "PBEsol": -1.95}, "initial-state_part_in_r²SCAN_eV": 0.1, "final-state_part_in_r²SCAN_eV": -1.96}], "in_r²SCAN": {"bader_charge_without_and_with_the_hole_e": [-0.7, 0.01], "species'_gain_of_bader_electrons_with_the_hole": 0.43, "correction_for_the_hole's_images_already_included_eV": 2.78}}, {"line": "Ge 3d5/2", "atom": "Ge4", "which_is": "surface Ge bonded to 3 Si, and to B of the species", "atoms_like_it_with_itself": 1, "bond_lengths_ang": {"Si": [2.4, 2.41, 2.46], "species B": [2.05]}, "height_over_the_clean_face's_outermost_heavy_atom_ang": -0.4, "binding_energy_eV": {"r²SCAN": 34.01, "HSE06": 34.06, "PBEsol": 34.0}, "shifts": [{"from": "the substrate's own line", "eV": {"r²SCAN": 0.09, "HSE06": 0.12, "PBEsol": 0.08}, "initial-state_part_in_r²SCAN_eV": -0.06, "final-state_part_in_r²SCAN_eV": 0.15}], "in_r²SCAN": {"bader_charge_without_and_with_the_hole_e": [-0.12, -0.81], "correction_for_the_hole's_images_already_included_eV": 2.35}}, {"line": "Si 2p3/2", "atom": "Si5", "which_is": "surface Si bonded to 3 Ge, and to Cl of the species", "atoms_like_it_with_itself": 1, "bond_lengths_ang": {"Ge": [2.39, 2.4, 2.46], "species Cl": [2.08]}, "height_over_the_clean_face's_outermost_heavy_atom_ang": -0.5, "binding_energy_eV": {"r²SCAN": 105.01, "HSE06": 105.04, "PBEsol": 105.02}, "shifts": [{"from": "the substrate's own line", "eV": {"r²SCAN": 0.8, "HSE06": 0.82, "PBEsol": 0.73}, "initial-state_part_in_r²SCAN_eV": 0.65, "final-state_part_in_r²SCAN_eV": 0.15}], "in_r²SCAN": {"bader_charge_without_and_with_the_hole_e": [0.91, 0.11], "correction_for_the_hole's_images_already_included_eV": 2.33}}], "agreement_of_the_functionals": {"shifts_whose_sign_they_agree_on": 4, "shifts_whose_sign_they_disagree_on": 0, "other_shifts_within_0.1_eV_of_zero_in_one_or_more": 1, "their_mean_span": "0.08 eV, or 4% of the shifts' mean size"}, "clean_face's_top_atoms'_binding_energies_in_r²SCAN_eV": ["Ge bonded to Si and 2 Ge, 0.0 Å deep: 33.40", "Si bonded to 3 Ge, 0.9 Å deep: 104.36", "Ge bonded to 2 Si and Ge, 0.0 Å deep: 33.38", "Ge bonded to 3 Si, 0.1 Å deep: 33.32", "Si bonded to Si and 2 Ge, 0.9 Å deep: 104.31", "Si bonded to 2 Si and Ge, 0.9 Å deep: 104.28", "Ge bonded to Si and 3 Ge, 1.5 Å deep: 33.81", "Si bonded to Si and 3 Ge, 1.6 Å deep: 104.17"], "structure": {"about": "In Å, with z along the outward normal. The atoms with lines are numbered, and the rest of the species and the slab's nearest atoms follow.", "cell_ang": [[11.067, 0.0, 0.0], [0.0, 11.067, 0.0], [0.0, 0.0, 22.0]], "atoms": ["B1 0.00 0.00 0.00", "Cl2 2.70 -2.59 -0.02", "Cl3 0.91 1.17 0.91", "Ge4 0.48 -0.38 -1.95", "Si5 2.26 -2.08 -2.00", "Cl -1.28 -0.90 0.77", "Ge 4.12 -1.03 -3.09", "Ge 1.27 -3.92 -3.17", "Si 1.42 1.48 -3.15", "Si -1.34 -1.29 -3.26", "Si 0.00 -2.59 -4.72", "Ge 2.77 0.20 -4.70"]}, "run_times": ["the ground state of a slab in VASP, in PBEsol and then r²SCAN, with its answer to a field (76 atoms): 659 s on 16 vCPUs (Intel Xeon).", "the ground state of a slab in VASP, in PBEsol and then r²SCAN and then HSE06 (76 atoms): 1,111 s on 16 vCPUs (AMD EPYC).", "a core hole of a slab in VASP, in PBEsol and then r²SCAN, 5 runs (76 atoms): 352 to 712 s each on 16 vCPUs (AMD EPYC, Intel Xeon).", "a core hole of a slab in VASP, in PBEsol and then r²SCAN and then HSE06, 5 runs (76 atoms): 752 to 1,312 s each on 16 vCPUs (AMD EPYC, Intel Xeon)."]}